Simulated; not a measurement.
{"step": "Al–O + H₂O → Al–OH + H–O", "site": "one of the stack's own Al–O bonds", "place": "0.1 Å into the amorphous SiO₂ from interface 1, the metal face, (0001), of Al₀.₂₅Ga₀.₇₅N under SiO₂", "stack": "SiO₂ on the polar faces of Al₀.₂₅Ga₀.₇₅N", "series": ["the reactions of one bond (at Al144–O154, one of the stack's own Al–O bonds) in a stack of SiO₂ on the polar faces of Al₀.₂₅Ga₀.₇₅N, by the reagent", "the step X–Y + H₂O → X–OH + H–Y (X and Y are the bond's own atoms), at the bonds of one interface in a stack of SiO₂ on the polar faces of Al₀.₂₅Ga₀.₇₅N, at interface 1, the metal face, (0001), of Al₀.₂₅Ga₀.₇₅N under SiO₂"], "model": "The clean cell has 266 atoms and is 11.5 × 11.5 Å in the plane. It repeats 12 Å of Al₀.₂₅Ga₀.₇₅N and 13 Å of amorphous SiO₂, with no vacuum. In the plane the Al₀.₂₅Ga₀.₇₅N has r²SCAN's lattice constant of GaN (a = 3.184 Å). About a quarter of each plane's cations are Al, at random, but its band edges are an ordered alloy's. The film is one small, fully bonded network of about 2.3 g/cm³, which stands in for the glass. Interface 1 has nine Ga–O and three Al–O bonds to the film. Interface 2 has seven N–Si and four N–Ga bonds to the film, with four Ga atoms in the film beside it. Both faces' bonding was chosen by counting electrons, to fill every bond and to offset the crystal's polarisation. The cell has one threefold Al atom and three threefold O atoms. The cell began with the bonds of a model of SiO₂ on the polar faces of GaN. That is one of 48 networks that were annealed by switching bonds under a model of springs, with six H atoms on chosen sorts of site. The learned potential PET-MAD relaxed the lowest, and r²SCAN chose among eight for a low energy, a clean gap, a small field in the channel and a usual density. The cell was aged until 47 anneals and pushes with PET-MAD proposed nothing that r²SCAN put 0.01 eV lower. r²SCAN then relaxed its atoms and its period. A real interface has many local structures, and this is only one.", "method": "Plane-wave PAW DFT in our DFT code, with waves that fade out about a cutoff of 510 eV and end at 561, the one k-point (¼, ¼, ¼) and 0.01 eV of Gaussian smearing. A model of springs sketched routes for this step, with its possible partners and the sides from which they meet. A learned potential followed those, and proposed 3 routes. The meta-GGA r²SCAN took a single point at each one's top, and relaxed the ends of each, with all atoms free in a fixed lattice. It ran a climbing-image nudged elastic band of five inner images on 2 of them, and the one with about the lowest top is given, with a preference for the named bonds and for low ends. The screened hybrid HSE06 then relaxed that route's ends and band again. The values in the double range-separated hybrid HISS are single points on HSE06's structures. The values in r²SCAN+rVV10 and the GGA RPBE are single points on r²SCAN's structures. The periodic images of each stage's fitted dipole are removed by this study's own model of layered dielectrics. Every functional's start, top and end were solved with a search for lower electronic states. This is one step at one site of one model, and another mechanism can be lower. The energies have no vibrations, tunnelling or temperature.", "known_errors": "Against 10 measured activation energies of H₂'s reaction with dangling bonds and of the H's loss, with zero-point terms, HSE06 was 0.35 eV off on average (16% of their size). That missed our marks, but beat predicting no change between like cases. The others' mean misses were: HISS 0.36 eV (17%), r²SCAN 0.39 eV (18%). At the Si and Ge of a channel, its barriers counted from H₂ in the gas were on average 0.33 eV too low (21%), and its energies to free an H atom 0.48 eV too high (18%). Some of the measured barriers count from H₂ dissolved in the oxide, which could move that first error by 0.1 eV (6%) either way. Those are all in Si, SiGe, SiC or SiO₂, and no other material's, passivant's or step's energy was checked. In 162 cases drawn at random, a wider search from another seed found a top over 0.1 eV lower in r²SCAN for 11, by up to 1.05 eV (65% of its barrier). In 124 cases, VASP's r²SCAN barrier on the same structures differed by 0.01 eV on average (0.9%).", "notes": ["In HSE06 and r²SCAN an atom over 5 Å away moves by over 0.4 Å between the ends, so the energies may include a change in the stack itself."], "conventions": "The reaction energy is the end's less the start's. Each is this route's own local minimum, with the reactants or the products side by side, and their lowest form can lie well under it. Atoms keep their numbers in the clean stack, but for added ones and the site's own H, which follow those, and z runs across the layers. Each near atom is given in one periodic image, so a bond may cross the cell's edge. An IAO charge is an atom's charge in our DFT code's intrinsic atomic orbitals.", "bonds_in_HSE06": {"broken": ["Al144–O154", "O267–H269"], "formed": ["Al144–O267", "O154–H269"]}, "barrier_eV": {"HSE06": 2.35, "HISS": 2.43, "r²SCAN": 2.39, "r²SCAN+rVV10": 2.39, "RPBE": 2.28}, "reverse_barrier_eV": {"HSE06": 0.16, "HISS": 0.16, "r²SCAN": 0.15, "r²SCAN+rVV10": 0.15, "RPBE": 0.17}, "reaction_energy_eV": {"HSE06": 2.19, "HISS": 2.27, "r²SCAN": 2.23, "r²SCAN+rVV10": 2.24, "RPBE": 2.11}, "eV over the neutral site alone and H₂O in the gas": {"start": {"HSE06": -2.11, "HISS": -2.35, "r²SCAN": -2.3, "r²SCAN+rVV10": -2.5, "RPBE": -1.29}, "top": {"HSE06": 0.24, "HISS": 0.08, "r²SCAN": 0.09, "r²SCAN+rVV10": -0.11, "RPBE": 0.98}, "end": {"HSE06": 0.08, "HISS": -0.08, "r²SCAN": -0.06, "r²SCAN+rVV10": -0.26, "RPBE": 0.81}}, "agreement_of_the_functionals": {"spread_of_the_barrier": "0.15 eV, or 6% of HSE06's barrier", "all_give_the_reaction_energy_one_sign": true}, "paths": {"HSE06": {"distance_along_it_angstrom": [0.0, 1.77, 3.11, 4.32, 5.96, 7.54, 8.63], "uncorrected_energy_eV": [0.0, 0.19, 0.43, 0.73, 1.39, 2.35, 2.19], "lengths_angstrom": {"Al144–O154": [1.81, 2.16, 3.21, 3.19, 3.06, 3.05, 3.22], "Al144–O267": [3.74, 3.82, 4.06, 3.77, 3.6, 2.36, 1.9], "O154–H269": [2.76, 2.77, 2.27, 1.61, 1.53, 1.02, 0.99], "O267–H269": [0.98, 0.98, 0.96, 1.0, 1.01, 1.39, 1.51]}}, "r²SCAN": {"distance_along_it_angstrom": [0.0, 1.71, 3.04, 4.68, 5.84, 7.32, 8.47], "uncorrected_energy_eV": [0.0, 0.16, 0.42, 0.88, 1.41, 2.38, 2.23], "lengths_angstrom": {"Al144–O154": [1.81, 2.17, 3.17, 3.1, 3.04, 3.05, 3.21], "Al144–O267": [3.75, 3.81, 4.04, 3.74, 3.55, 2.34, 1.9], "O154–H269": [2.77, 2.78, 2.26, 1.6, 1.51, 1.04, 1.0], "O267–H269": [0.99, 0.98, 0.96, 1.0, 1.02, 1.38, 1.49]}}}, "hydrogen's_vibrations_in_r²SCAN": {"moving_atoms_with_all_others_held": ["H269"], "harmonic_modes_per_cm": {"start": [845, 1156, 3115], "top": [896, 1458, 2382], "end": [731, 1373, 2927]}, "note": "The top's unstable mode needs atoms that are held here, so it isn't among these, and the top's zero-point term keeps a mode too many.", "zero_point_energy_to_add_eV": {"barrier": {"H": -0.024, "D": -0.017}, "reverse_barrier": {"H": -0.018, "D": -0.013}, "reaction_energy": {"H": -0.005, "D": -0.004}}}, "rates": {"about": "Estimates as (kT/h) exp(−barrier/kT), with any zero-point term above, and with no entropy or tunnelling. They are for atoms that already lie as at that end, so the supply of a reactant isn't in them. A barrier under 0.15 eV has none, nor has a path with no top between its ends, or an end that is held or that lies over a dip. The isotope ratio is from the harmonic partition functions of the modes above. An error of 0.1 eV is a factor of 18 at 125 °C, and of 6 at 400 °C.", "forward at 125 °C": {"log10_per_second": {"HSE06": -16.5, "HISS": -17.5, "r²SCAN": -17.0, "r²SCAN+rVV10": -17.0, "RPBE": -15.6}, "spread_in_decades": 1.9, "rate_over_that_with_D_for_every_moving_H": 1.3}, "forward at 400 °C": {"log10_per_second": {"HSE06": -4.3, "HISS": -4.9, "r²SCAN": -4.6, "r²SCAN+rVV10": -4.6, "RPBE": -3.7}, "spread_in_decades": 1.2, "rate_over_that_with_D_for_every_moving_H": 1.2}, "reverse at 125 °C": {"log10_per_second": {"RPBE": 11.0}, "rate_over_that_with_D_for_every_moving_H": 1.2}, "reverse at 400 °C": {"log10_per_second": {"RPBE": 12.0}, "rate_over_that_with_D_for_every_moving_H": 1.1}}, "electrons_in_HSE06": {"gap of Al₀.₂₅Ga₀.₇₅N, eV": 3.72, "start": {"iao_charges": {"O267": -0.7, "H268": 0.4, "H269": 0.4, "Al144": 1.18, "O154": -0.92}}, "top": {"iao_charges": {"O267": -0.77, "H268": 0.37, "H269": 0.37, "Al144": 1.19, "O154": -0.82}}, "end": {"iao_charges": {"O267": -0.77, "H268": 0.37, "H269": 0.36, "Al144": 1.19, "O154": -0.81}}}, "ends_in_HSE06": {"start": [{"atom": "O267", "bonds_angstrom": {"H269": 0.985, "H268": 1.037, "Al141": 1.8}, "bond_angles_degrees": [109.3, 113.7, 129.3]}, {"atom": "H268", "bonds_angstrom": {"O267": 1.037}}, {"atom": "H269", "bonds_angstrom": {"O267": 0.985}}, {"atom": "Al144", "bonds_angstrom": {"O154": 1.807, "N126": 1.91, "N132": 1.917, "N131": 1.951}, "bond_angles_degrees": [89.5, 104.4, 105.6, 109.4, 112.1, 134.2]}, {"atom": "O154", "bonds_angstrom": {"Si178": 1.63, "Al144": 1.807}, "bond_angles_degrees": [139.2]}], "end": [{"atom": "O267", "bonds_angstrom": {"H268": 1.002, "Al144": 1.897, "Al141": 1.9}, "bond_angles_degrees": [96.6, 120.2, 122.3]}, {"atom": "H268", "bonds_angstrom": {"O267": 1.002}}, {"atom": "H269", "bonds_angstrom": {"O154": 0.99}}, {"atom": "Al144", "bonds_angstrom": {"N131": 1.879, "N126": 1.886, "O267": 1.897, "N132": 1.93}, "bond_angles_degrees": [75.8, 94.4, 106.5, 109.7, 122.6, 147.7]}, {"atom": "O154", "bonds_angstrom": {"H269": 0.99, "Si178": 1.686}, "bond_angles_degrees": [95.0]}]}, "near_atoms_in_HSE06_angstrom": {"start": {"H269": [-0.07, -1.59, 0.72], "O154": [0.83, 0.91, 0.0], "O267": [-0.69, -1.76, -0.03], "Si178": [0.98, 0.57, 1.59], "H268": [-1.39, -2.5, 0.17], "O219": [1.1, -1.05, 1.72], "Ga142": [-1.16, 1.37, -1.93], "N126": [0.11, 0.03, -2.36], "Al141": [-0.38, -1.7, -1.8], "Al144": [1.73, 0.65, -1.55], "O263": [2.37, 1.24, 1.97], "O223": [-0.25, 0.91, 2.6], "H155": [-3.31, -0.82, -0.03], "Si197": [2.07, -2.37, 1.81], "O229": [2.8, -2.52, 0.39], "N123": [-2.08, -2.18, -2.39], "Ga149": [-3.42, -0.95, -1.55], "N132": [2.29, 2.34, -2.25], "N125": [0.96, -2.93, -2.23], "N131": [3.12, -0.6, -2.12], "O259": [0.92, -3.52, 2.01], "Ga143": [2.73, -2.45, -1.46], "O152": [-2.38, -3.54, 0.02], "Ga111": [0.15, 0.06, -4.3], "O260": [-3.6, -2.15, 1.94], "Ga148": [-2.53, -3.99, -1.78], "Si201": [-3.69, -3.47, 0.97], "Ga147": [4.98, -0.13, -1.58], "N99": [1.93, 0.55, -4.88], "Al116": [3.19, -0.67, -4.1], "Ga117": [2.32, 2.35, -4.24]}, "top, those over 0.1 Å from the start": {"H269": [0.0, 0.0, 0.0], "O154": [-0.19, 0.94, 0.35], "O267": [0.67, -1.09, -0.54], "Si178": [0.66, 0.76, 1.79], "H268": [1.18, -1.69, 0.03], "O219": [1.21, -0.75, 1.97], "Ga142": [-1.11, 1.39, -1.78], "N126": [0.12, 0.13, -2.52], "Al141": [-0.2, -1.69, -1.96], "Al144": [1.83, 0.46, -1.88], "O263": [1.93, 1.74, 1.62], "O223": [-0.31, 1.09, 3.0], "H155": [-3.15, -0.8, -0.01], "Si197": [1.98, -2.19, 1.95], "O229": [2.62, -2.4, 0.45], "N123": [-1.95, -2.17, -2.37], "Ga149": [-3.3, -0.96, -1.54], "N125": [1.06, -3.01, -2.35], "N131": [3.24, -0.7, -2.23], "O259": [0.81, -3.31, 2.14], "Ga111": [0.16, 0.09, -4.42], "Ga148": [-2.44, -3.98, -1.72], "Si201": [-3.61, -3.41, 0.97], "Al116": [3.28, -0.73, -4.2]}, "end, those over 0.1 Å from the start": {"H269": [0.02, 0.12, -0.03], "O154": [-0.35, 0.91, 0.44], "O267": [1.06, -0.78, -0.65], "Si178": [0.58, 0.69, 1.83], "H268": [1.63, -1.32, -0.03], "O219": [1.05, -0.85, 1.97], "Ga142": [-1.11, 1.43, -1.83], "N126": [0.13, 0.18, -2.55], "Al141": [-0.11, -1.6, -1.91], "Al144": [1.87, 0.44, -1.86], "O263": [1.9, 1.6, 1.62], "O223": [-0.32, 1.08, 3.07], "H155": [-3.15, -0.77, 0.0], "Si197": [1.91, -2.24, 1.94], "O229": [2.61, -2.34, 0.46], "N123": [-1.87, -2.13, -2.33], "Ga149": [-3.27, -0.93, -1.53], "N125": [1.09, -2.96, -2.31], "N131": [3.3, -0.7, -2.28], "O259": [0.79, -3.41, 2.07], "Ga143": [2.83, -2.5, -1.5], "Ga111": [0.18, 0.12, -4.44], "Ga148": [-2.41, -3.94, -1.71], "Ga147": [5.1, -0.15, -1.63], "N99": [2.02, 0.54, -4.93], "Al116": [3.31, -0.71, -4.22]}}, "other_routes_in_r²SCAN": ["Its top lies 0.02 eV under the given one's, and in it O267–H269 doesn't change as named."], "run_times": ["r²SCAN relaxation in our DFT code (266 atoms): 43 s on 16 vCPUs (AMD EPYC).", "r²SCAN single point with a search for lower states in our DFT code, 4 runs (266 to 269 atoms): 146 to 194 s each on 16 vCPUs (AMD EPYC, Intel Xeon).", "sketches of the reaction's routes from a model of springs: 5 s on 2 vCPUs (Intel Xeon).", "searches for saddles and their ends with a learned potential, and not DFT (269 atoms): 80 s on one shared H100.", "r²SCAN single point in our DFT code, 3 runs (269 atoms): 55 to 88 s each on 16 vCPUs (AMD EPYC, Intel Xeon).", "r²SCAN relaxation of a reaction's end in our DFT code, 6 runs (269 atoms): 116 to 423 s each on 16 vCPUs (AMD EPYC, AMD EPYC 9755, Intel Xeon).", "r²SCAN elastic band in our DFT code, 2 runs (269 atoms): 1,589 to 2,001 s each on 16 vCPUs (AMD EPYC 9755, Intel Xeon 6975P-C).", "HSE06 relaxation in our DFT code (266 atoms): 25 s on one H100.", "HSE06 single point with a search for lower states in our DFT code (266 atoms): 35 s on one H200.", "HSE06 relaxation of a reaction's end in our DFT code, 2 runs (269 atoms): 334 to 930 s each on 16 vCPUs (Intel Xeon).", "HSE06 elastic band in our DFT code (269 atoms): 2,236 s on 32 vCPUs (AMD EPYC).", "HSE06 single point with a search for lower states in our DFT code, 3 runs (269 atoms): 37 to 38 s each on one H100.", "HISS single point with a search for lower states in our DFT code, 4 runs (266 to 269 atoms): 52 to 73 s each on one H100.", "RPBE single point with a search for lower states in our DFT code, 4 runs (266 to 269 atoms): 88 to 165 s each on 16 vCPUs (AMD EPYC, Intel Xeon).", "r²SCAN+rVV10 single point with a search for lower states in our DFT code, 4 runs (266 to 269 atoms): 123 to 201 s each on 16 vCPUs (AMD EPYC, Intel Xeon).", "r²SCAN displacements of hydrogen in our DFT code, 3 runs (269 atoms): 228 to 344 s each on 16 vCPUs (AMD EPYC, Intel Xeon)."]}